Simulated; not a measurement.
{"formula": "Sr3MgIrO6", "space_group": "R-3c", "property": "effective masses", "method": {"name": "HSE06 without spin–orbit coupling or phonons, as the bare bands' conductivity masses, averaged over each edge's carriers at 300 K", "program": "dft"}, "notes": ["Spin–orbit coupling on its heavy atoms can change the masses markedly.", "Coordinates of k are in the reciprocal axes of the conventional cell.", "The remaining notes are on the crystal's structure and ground state.", "The ground state's two gaps alone don't show whether spin–orbit coupling has inverted the bands.", "The magnetic orders were compared without spin–orbit coupling, which is strong on Ir, and can change which is lowest.", "r²SCAN can choose the wrong magnetic order, or give one to a crystal that really has none."], "caution": "Some of these results are doubtful; see the notes after them.", "values": {"electron_mass_mₑ": 8.2, "electron_mass_in_the_lightest_direction_mₑ": 8.1, "electron_mass_in_the_heaviest_direction_mₑ": 8.6, "electron_density_of_states_mass_mₑ": 5.9, "effective_density_of_conduction_states_at_300_K_per_cm3": 3.6e+20, "hole_mass_mₑ": 2.3, "hole_mass_in_the_lightest_direction_mₑ": 1.3, "hole_mass_in_the_heaviest_direction_mₑ": 3.6, "hole_density_of_states_mass_mₑ": 1.9, "effective_density_of_valence_states_at_300_K_per_cm3": 6.4e+19}, "structure": {"cell": {"a": 9.643, "c": 11.097}, "sites": [["Sr", "18e", 0.3649, 0, 0.25], ["Mg", "6a", 0, 0, 0.25], ["Ir", "6b", 0, 0, 0], ["O", "36f", 0.0205, 0.1718, 0.3847]], "relaxed_in": "r²SCAN", "starting_structure": "a calculated one from the Materials Project"}, "ground_state": {"method": "r²SCAN", "program": "dft", "energy_above_hull_meV_per_atom": 0, "magnetic_order": "ferromagnetic", "kind_of_order_is_decided_in_this_method": false}, "notes_on_the_results": {"notes": ["Electrons at 300 K, from the DFT code's levels in HSE06, without spin–orbit coupling, which isn't set up here for magnets. The sums are on a k-mesh of 576 points, which is filled where there are carriers. HSE06's levels were found at 197 distinct points, and give a gap of 1.37 eV. The electrons lie in two valleys near k = (0.11, 0, 0.36).", "Over all their valleys, the conductivity mass is 8.07 mₑ in the ab plane and 8.61 along c, with a harmonic mean of 8.25. The density-of-states mass is 5.88 mₑ, and so the complexity factor is 0.6, which is that mass over the conductivity mass's harmonic mean in all three directions, both unrounded, to the power 3/2. Somewhere among the calculated states within 0.1 eV of the edge, the band meets the next of its spin.", "The electrons' edge is of the minority spin. The density-of-states mass is that of one band with both spins which would hold as many carriers. The masses are averaged over any magnetic domains, with the moments held in their order, which a real crystal may have lost at 300 K.", "Holes at 300 K, from the DFT code's levels in HSE06, without spin–orbit coupling, which isn't set up here for magnets. The sums are on a k-mesh of 960 points, which is filled where there are carriers. HSE06's levels were found at 257 distinct points, and give a gap of 1.37 eV. The holes lie in one valley at the zone-boundary point k = (0.5, 0.5, 0).", "Over all their valleys, the conductivity mass is 3.62 mₑ in the ab plane and 1.35 along c, with a harmonic mean of 2.32. The density-of-states mass is 1.88 mₑ, and so the complexity factor is 0.7, which is that mass over the conductivity mass's harmonic mean in all three directions, both unrounded, to the power 3/2. Among the calculated states within 0.1 eV of the edge, the next band of its spin lies at least 0.12 eV lower at the same wavevector.", "The holes' edge is of the minority spin. The density-of-states mass is that of one band with both spins which would hold as many carriers. The masses are averaged over any magnetic domains, with the moments held in their order, which a real crystal may have lost at 300 K.", "HSE06 can hold up moments and open a false gap in a compound of a 4d or 5d metal that is really a metal, as many ruthenates and molybdates are.", "Real carriers in bands so narrow often hop as small polarons, which are left out.", "The remaining notes are on the crystal's structure and ground state.", "The magnetic order is undecided, since the lowest states are too close to rank with confidence.", "A distortion to a lower symmetry strains the crystal by up to 1.1% and shifts atoms by up to 0.05 Å, which is averaged out in the structure that is given.", "Without a U, the gap in r²SCAN of a compound with moments on an open d shell can be several times too narrow."], "on_the_method": {"known_error": "We have no test on magnets or on bands so narrow, and in our tests on 15 crystals without moments and with gaps over 1 eV, HSE06's electron masses were typically 10% from the measured ones, while holes' are less sure."}}, "run_times": {"this_property": ["HSE06 single point with band energies, 45 runs (22 atoms, 30 k-points, spin-polarised): from 3.0 min (bands at 3 k-points) to 25 min (bands at 12 k-points) on 16 vCPUs, summing to 5.2 h."]}}